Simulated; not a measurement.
{"formula": "BaCu2GeSe4", "space_group": "P3_121", "property": "point defect", "of": {"defect": "F on Se's site", "site": ["Se", "6c", 0.0372, 0.5317, 0.0517]}, "method": {"name": "r²SCAN+rVV10 supercell at one k-point, searched from several starting structures in PBEsol, corrected for its size, and set against HSE06's band edges", "program": "VASP 6.6.1, with our DFT code for the band edges and the permittivity, and pydefect 0.10.1 for the correction"}, "notes": ["Charges from +1 to −1 were calculated, in a supercell of 72 atoms whose images lie 11.2 Å apart. There, at one mean-value k-point, away from Γ, VASP relaxed 13 defect structures with PBEsol, and then, with r²SCAN+rVV10, the best at each charge that the defect held. A relaxation stops, often at its first step in the second functional, once it is predicted to gain under 4 meV more in the first or 8 meV in the second, and that gain is counted. One that runs out of steps may have up to 50 meV left. The size correction (after Kumagai and Oba) uses a static permittivity of 11.7 to 11.9 by axis. Of two sites it is on the one that is lowest at a charge of +1, by 0.10 eV in PBEsol. Its other charges were started only there, and on another site its levels may differ.", "F₂ is taken as no richer than at 1000 K and 1 bar, and all else is at 0 K.", "Only the nearest neighbours are listed, so longer bonds may be left out.", "The remaining notes are on the crystal's structure and ground state.", "r²SCAN+rVV10 puts Cu's and Ag's filled d levels too high, so such a compound's gap is typically 0.6 to 1.1 eV too narrow, and can close."], "caution": "Some of these results are doubtful; see the notes after them.", "structure": {"cell": {"a": 6.493, "c": 16.159}, "sites": [["Ba", "3a", 0.4508, 0, "1/3"], ["Cu", "6c", 0.0752, 0.4289, 0.4217], ["Ge", "3b", 0.2866, 0, "5/6"], ["Se", "6c", 0.0372, 0.5317, 0.0517], ["Se", "6c", 0.1054, 0.7706, 0.4965]], "relaxed_in": "r²SCAN+rVV10", "starting_structure": "a calculated one from the Materials Project"}, "values": {"host_band_gap_eV": 1.67, "stable_charges": [1, -1], "transition_levels": [{"charges": "+1/-1", "above_valence_band_eV": 0.81, "below_conduction_band_eV": 0.86}], "formation_energy_with_fermi_level_at_valence_band_top_eV": {"+1": 1.13, "0": 2.69, "-1": 2.74}, "formation_energy_with_fermi_level_in_mid_gap_eV": 1.91, "growth_for_these_energies": {"favours_the_defect": "most", "chemical_potentials_from_elements_at_0_K_eV": {"F": -4.12, "Se": -0.6}, "in_equilibrium_with": ["the phases into which the crystal would decompose, in its place", "elemental Ge", "solid Ba₂GeSe₄ from the Materials Project", "solid BaF₂ from the Materials Project"]}}, "ground_state": {"method": "r²SCAN+rVV10", "program": "our DFT code", "energy_above_hull_meV_per_atom": 10, "magnetic_order": "none"}, "notes_on_the_results": {"notes": ["Aligned by the mean electrostatic potential, HSE06's valence-band top lies 0.51 eV below r²SCAN+rVV10's, and its conduction-band bottom 0.28 eV above r²SCAN+rVV10's, whose gap is 0.87 eV with the supercell's settings. Unless it is said below, a deep level stays put while those edges move, so its depth changes by that edge's shift.", "The level (+1/−1) takes more than one electron at once (negative U), and there the charge 0 lies 0.75 eV higher.", "At a charge of +1, it has 1 Ge at 1.84 Å and 1 Ba at 2.92 Å, where Se had 1 Ge at 2.38 Å, 2 Cu at 2.42 to 2.48 Å and 2 Ba at 3.33 to 3.37 Å (of which 1 Ba is now 3.94 Å away and 2 Cu are now 3.23 to 3.47 Å away), and lies 0.8 Å off the site. At a charge of −1, it has 1 Cu at 1.98 Å and 1 Ba at 2.46 Å, where Se had 1 Ge at 2.38 Å, 2 Cu at 2.42 to 2.48 Å and 2 Ba at 3.33 to 3.37 Å (of which 1 Ba is now 4.23 Å away, 1 Cu is now 3.66 Å away and 1 Ge is now 3.07 Å away), and lies 1.4 Å off the site.", "These energies put the crystal 10 meV per atom above its competing phases of other formulas, which is within the functional's error, so it is taken as level with them, which narrows the chemical potentials' range or fixes them.", "These further numbers aren't settled. At a charge of 0 the search for a trapped hole found one that is bound by 0.30 eV, but only 21% of it lies on its leading atom. The distortion that traps the hole costs 0.35 eV, so that its light would peak at 1.02 eV."], "on_the_method": {"known_error": "Twenty donors' levels were 0.15 eV from measured ones on average, but the seven deeper than 0.1 eV were 0.4 off and the worst 1.4; formation energies were 0.5 eV off for Schottky and Frenkel pairs, nearly all in halides, and a like calculation of neutral oxygen vacancies was 0.8 eV off."}}, "run_times": {"this_property": ["Our DFT code, r²SCAN single point, 2 runs (24 atoms): 37 s (36 k-points) and 69 s (72 k-points) on 4 vCPUs (AMD EPYC).", "Our DFT code, r²SCAN single point with band energies, 2 runs (24 atoms, 50 k-points): 24 s (bands at 7 k-points) and 50 s (bands at 51 k-points) on 16 vCPUs (AMD EPYC).", "Our DFT code, r²SCAN single point with band energies (24 atoms, 50 k-points, bands at 3 k-points): 61 s on 4 vCPUs (AMD EPYC).", "Our DFT code, HSE06 single point with band energies (24 atoms, 36 k-points, bands at 3 k-points): 4.2 min on 32 vCPUs (AMD EPYC).", "Our DFT code, r²SCAN single point with band energies (24 atoms, 50 k-points, bands at 4 k-points): 36 s on 4 vCPUs (AMD EPYC).", "Our DFT code, r²SCAN DFPT Γ-point phonons, permittivity and Born charges with their ground state (24 atoms, 50 k-points, 147-point k-mesh for the density and further k-points of its own for the field's response): 8.6 min on 16 vCPUs (AMD EPYC).", "pydefect, finite-size charge corrections, 15 runs: 2 to 4 s each on 4 vCPUs, summing to 35 s.", "Its runs, timed or not, include those on the perfect crystal, and any on an element, but not those behind its hull of competing phases."]}}